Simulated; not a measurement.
{"series": "Quadrupole couplings: oxygen vacancies in amorphous In–Ga oxide (In:Ga = 1:5)", "what_changes": "the site", "about": "These values are gathered from the members' own records, and the series may have further members that aren't given here. A pair of members is compared in the methods that have both. The methods disagree on it if two put it in opposite orders, each by more than any stated margin, and it's otherwise too close to tell if one is within that margin. Signs are counted likewise. A percentage is null where the mean size is within the margin. Agreement between methods doesn't show that they're right.", "quantities": [{"quantity": "the size of ⁷¹Ga's C_Q at a metal with a share of the trapped electrons at charge 0, in MHz", "methods_and_checks": ["Plane-wave PAW DFT in VASP 6.6.1, with the potentials In_d, Ga_d_GW, Zn, O and H, at 450 eV, in a periodic amorphous cell of about 72 metal atoms, made self-consistent at the one k-point (¼, ¼, ¼). Each run begins with a rough one in PBEsol, which in a charged cell gives a BRMIX warning, as it starts from neutral atoms. Every run is a single point at a structure that r²SCAN relaxed in our DFT code, in a cell that a learned potential had quenched. A defect's structure is a minimum from a search about one site. It needn't be the lowest there, nor its charge the stable one. The cell has one defect for about 100 O, and a uniform background cancels any charge. Its O are matched to the perfect film's by the least movement, which also names any vacant site, and a distance from the defect is from the nearest of that site and its H. r²SCAN and LAK are meta-GGAs, and HSE06 is a screened hybrid. A quadrupole coupling, as NMR sees it, is C_Q = eQV_zz/h, where V_zz is the largest principal value in size of the electric field gradient at the nucleus, with the atoms at rest and no spin. η is that tensor's asymmetry, from 0 to 1, and near 1 the sign of C_Q means little. Q is 2.85783 for ²H, −25.58 for ¹⁷O, 772 for ¹¹⁵In, 107 for ⁷¹Ga and 122 for ⁶⁷Zn, in mb (Pyykkö, Mol. Phys. 116, 1328, 2018), the last good to 8%. The cores are frozen, so their polarisation is left out. The atoms described are any H, any hydroxyl's O, the nearest metal to any H on metal and, where electrons are trapped, the nearby metal or pair of metals whose spheres gain most s electrons in r²SCAN. Beside an H, those must also match the metals that hold the electrons in our DFT code. If that leaves no O or no metal, the most changed one is added, which is that within 4 Å whose 1s level the defect moves most, up or down. In, Ga and Zn count as bonded to O within 2.65, 2.35 and 2.5 Å, and to H within 2.45, 2.2 and 2.25, and H to O within 1.3. Against PySCF's r²SCAN with all electrons in 11 small molecules, the gradients at In, Ga and Zn were on average 10 to 12% too small with the usual potentials, and 2 to 4% with semicore ones, which free the next s and p shells. With either they were about 4% too small at O, and 3% too large at H. In four cells of amorphous InGaZnO₄, semicore potentials raised In's by 10%, Ga's by 9% and Zn's by 4%. No value here is corrected for that. In five defects' cells with the usual potentials, a cutoff of 600 eV or four k-points moved an element's in r²SCAN by under 1% on average. No larger cell was tried, and no second code has repeated a film. Against seven measured couplings of Zn, Ga and O in crystalline oxides and hydroxides, r²SCAN's median miss was 20%, which misses our bar of 15%, LAK's 20% and HSE06's 18%. r²SCAN's were 20 to 26% too small at three Ga, 43% at the one Zn, and up to 17% too large at three O. With semicore potentials, which we tried afterwards, its median miss was 18%. We found none at In or H, or in a film."], "members": [{"member": "cell 1, site 114, Ga 36 (3 O)", "note": "Its form leaves a lasting rearrangement of the film.", "r²SCAN": 26.6, "LAK": 28.0, "HSE06": 27.8}, {"member": "cell 1, site 114, Ga 38 (3 O)", "note": "Its form leaves a lasting rearrangement of the film.", "r²SCAN": 16.3, "LAK": 17.0, "HSE06": 17.1}, {"member": "cell 1, site 116, Ga 28 (3 O)", "r²SCAN": 20.1, "LAK": 21.4, "HSE06": 20.8}, {"member": "cell 1, site 116, Ga 31 (3 O)", "r²SCAN": 9.2, "LAK": 10.2, "HSE06": 9.7}, {"member": "cell 1, site 151, Ga 55 (3 O)", "r²SCAN": 21.6, "LAK": 22.7, "HSE06": 22.7}, {"member": "cell 1, site 151, Ga 58 (4 O)", "r²SCAN": 9.5, "LAK": 9.6, "HSE06": 9.7}, {"member": "cell 1, site 81, Ga 23 (3 O)", "r²SCAN": 33.9, "LAK": 34.6, "HSE06": 34.7}, {"member": "cell 2, site 125, Ga 35 (3 O)", "r²SCAN": 24.1, "LAK": 25.3, "HSE06": 25.2}, {"member": "cell 2, site 125, Ga 48 (4 O)", "r²SCAN": 25.0, "LAK": 26.2, "HSE06": 26.1}, {"member": "cell 2, site 177, Ga 65 (4 O)", "r²SCAN": 23.2, "LAK": 23.6, "HSE06": 24.0}, {"member": "cell 2, site 98, Ga 38 (3 O)", "r²SCAN": 34.0, "LAK": 35.6, "HSE06": 35.5}, {"member": "cell 2, site 98, Ga 66 (4 O)", "LAK": 27.3, "HSE06": 26.8}, {"member": "cell 3, site 151, Ga 29 (3 O)", "r²SCAN": 20.3, "LAK": 21.2, "HSE06": 21.3}, {"member": "cell 3, site 151, Ga 33 (3 O)", "LAK": 25.4, "HSE06": 25.5}, {"member": "cell 3, site 161, Ga 18 (3 O)", "r²SCAN": 10.8, "LAK": 11.5, "HSE06": 11.4}, {"member": "cell 3, site 161, Ga 46 (3 O)", "r²SCAN": 20.8, "LAK": 22.3, "HSE06": 21.7}, {"member": "cell 3, site 167, Ga 42 (3 O)", "r²SCAN": 22.8, "LAK": 24.5, "HSE06": 23.8}, {"member": "cell 3, site 167, Ga 52 (4 O)", "r²SCAN": 11.4, "LAK": 12.0, "HSE06": 11.7}, {"member": "cell 3, site 95, Ga 30 (3 O)", "r²SCAN": 17.4, "LAK": 18.9, "HSE06": 18.4}, {"member": "cell 3, site 95, Ga 39 (4 O)", "r²SCAN": 14.2, "LAK": 15.5, "HSE06": 14.9}, {"member": "cell 4, site 106, Ga 34 (3 O)", "r²SCAN": 26.6, "HSE06": 27.4}, {"member": "cell 4, site 140, Ga 23 (3 O)", "note": "Its form leaves a lasting rearrangement of the film.", "r²SCAN": 26.8, "LAK": 28.3, "HSE06": 28.3}, {"member": "cell 4, site 140, Ga 66 (4 O)", "note": "Its form leaves a lasting rearrangement of the film.", "r²SCAN": 23.0, "LAK": 23.5, "HSE06": 23.9}, {"member": "cell 4, site 73, Ga 30 (3 O)", "r²SCAN": 25.0, "LAK": 26.1}, {"member": "cell 4, site 73, Ga 61 (4 O)", "r²SCAN": 14.9, "LAK": 16.1, "HSE06": 15.6}, {"member": "cell 5, site 119, Ga 51 (3 O)", "r²SCAN": 20.0, "LAK": 20.4, "HSE06": 20.7}, {"member": "cell 5, site 119, Ga 69 (3 O)", "r²SCAN": 19.8, "HSE06": 20.6}, {"member": "cell 5, site 128, Ga 26 (3 O)", "r²SCAN": 21.9, "LAK": 22.6, "HSE06": 22.5}, {"member": "cell 5, site 147, Ga 36 (3 O)", "LAK": 21.9, "HSE06": 21.9}, {"member": "cell 5, site 147, Ga 43 (3 O)", "r²SCAN": 20.9, "LAK": 21.6, "HSE06": 21.5}, {"r²SCAN": 22.1, "LAK": 23.2, "HSE06": 22.9}, {"r²SCAN": 23.0, "LAK": 24.3, "HSE06": 24.1}, {"member": "cell 6, site 101, Ga 24 (3 O)", "r²SCAN": 22.2, "LAK": 23.3, "HSE06": 23.7}, {"member": "cell 6, site 101, Ga 34 (3 O)", "r²SCAN": 35.3, "LAK": 36.1, "HSE06": 37.0}, {"r²SCAN": 13.1, "LAK": 14.7, "HSE06": 13.3}, {"member": "cell 6, site 127, Ga 63 (3 O)", "r²SCAN": 16.8, "LAK": 18.3, "HSE06": 17.5}, {"member": "cell 6, site 141, Ga 14 (4 O)", "note": "Its form leaves a lasting rearrangement of the film.", "r²SCAN": 23.6, "LAK": 25.2, "HSE06": 24.4}, {"member": "cell 7, site 123, Ga 15 (3 O)", "r²SCAN": 17.9, "LAK": 20.0, "HSE06": 18.8}, {"member": "cell 7, site 80, Ga 17 (3 O)", "note": "Its form leaves a lasting rearrangement of the film.", "r²SCAN": 26.7, "LAK": 27.8, "HSE06": 27.8}, {"member": "cell 7, site 80, Ga 69 (3 O)", "note": "Its form leaves a lasting rearrangement of the film.", "r²SCAN": 17.9, "LAK": 19.2, "HSE06": 18.9}, {"member": "cell 7, site 85, Ga 65 (3 O)", "r²SCAN": 23.6, "LAK": 24.6, "HSE06": 24.1}, {"member": "cell 7, site 94, Ga 37 (3 O)", "r²SCAN": 29.8, "LAK": 31.0, "HSE06": 30.5}, {"member": "cell 8, site 111, Ga 24 (3 O)", "note": "Its form leaves a lasting rearrangement of the film.", "r²SCAN": 19.1, "LAK": 20.1, "HSE06": 20.2}, {"member": "cell 8, site 111, Ga 45 (4 O)", "note": "Its form leaves a lasting rearrangement of the film.", "r²SCAN": 32.7, "LAK": 33.7, "HSE06": 33.8}, {"member": "cell 8, site 131, Ga 48 (3 O)", "note": "Its form leaves a lasting rearrangement of the film.", "r²SCAN": 23.5, "LAK": 24.2, "HSE06": 24.4}, {"member": "cell 8, site 131, Ga 55 (3 O)", "note": "Its form leaves a lasting rearrangement of the film.", "r²SCAN": 28.8, "LAK": 30.2, "HSE06": 30.1}, {"member": "cell 8, site 93, Ga 16 (3 O)", "r²SCAN": 20.8, "LAK": 22.4, "HSE06": 21.7}, {"member": "cell 8, site 93, Ga 21 (3 O)", "r²SCAN": 23.3, "LAK": 24.8, "HSE06": 24.2}, {"member": "cell 8, site 99, Ga 26 (3 O)", "r²SCAN": 23.9, "LAK": 24.6, "HSE06": 24.6}]}, {"quantity": "the size of ⁷¹Ga's C_Q at the most changed metal within 4 Å at charge +2, in MHz", "methods_and_checks": ["Plane-wave PAW DFT in VASP 6.6.1, with the potentials In_d, Ga_d_GW, Zn, O and H, at 450 eV, in a periodic amorphous cell of about 72 metal atoms, made self-consistent at the one k-point (¼, ¼, ¼). Each run begins with a rough one in PBEsol, which in a charged cell gives a BRMIX warning, as it starts from neutral atoms. Every run is a single point at a structure that r²SCAN relaxed in our DFT code, in a cell that a learned potential had quenched. A defect's structure is a minimum from a search about one site. It needn't be the lowest there, nor its charge the stable one. The cell has one defect for about 100 O, and a uniform background cancels any charge. Its O are matched to the perfect film's by the least movement, which also names any vacant site, and a distance from the defect is from the nearest of that site and its H. r²SCAN and LAK are meta-GGAs, and HSE06 is a screened hybrid. A quadrupole coupling, as NMR sees it, is C_Q = eQV_zz/h, where V_zz is the largest principal value in size of the electric field gradient at the nucleus, with the atoms at rest and no spin. η is that tensor's asymmetry, from 0 to 1, and near 1 the sign of C_Q means little. Q is 2.85783 for ²H, −25.58 for ¹⁷O, 772 for ¹¹⁵In, 107 for ⁷¹Ga and 122 for ⁶⁷Zn, in mb (Pyykkö, Mol. Phys. 116, 1328, 2018), the last good to 8%. The cores are frozen, so their polarisation is left out. The atoms described are any H, any hydroxyl's O, the nearest metal to any H on metal and, where electrons are trapped, the nearby metal or pair of metals whose spheres gain most s electrons in r²SCAN. Beside an H, those must also match the metals that hold the electrons in our DFT code. If that leaves no O or no metal, the most changed one is added, which is that within 4 Å whose 1s level the defect moves most, up or down. In, Ga and Zn count as bonded to O within 2.65, 2.35 and 2.5 Å, and to H within 2.45, 2.2 and 2.25, and H to O within 1.3. Against PySCF's r²SCAN with all electrons in 11 small molecules, the gradients at In, Ga and Zn were on average 10 to 12% too small with the usual potentials, and 2 to 4% with semicore ones, which free the next s and p shells. With either they were about 4% too small at O, and 3% too large at H. In four cells of amorphous InGaZnO₄, semicore potentials raised In's by 10%, Ga's by 9% and Zn's by 4%. No value here is corrected for that. In five defects' cells with the usual potentials, a cutoff of 600 eV or four k-points moved an element's in r²SCAN by under 1% on average. No larger cell was tried, and no second code has repeated a film. Against seven measured couplings of Zn, Ga and O in crystalline oxides and hydroxides, r²SCAN's median miss was 20%, which misses our bar of 15%, LAK's 20% and HSE06's 18%. r²SCAN's were 20 to 26% too small at three Ga, 43% at the one Zn, and up to 17% too large at three O. With semicore potentials, which we tried afterwards, its median miss was 18%. We found none at In or H, or in a film."], "members": [{"member": "cell 1, site 114, Ga 38 (4 O)", "note": "Its form lies over another that a wider search found at its site.", "r²SCAN": 22.3, "LAK": 22.3, "HSE06": 23.0}, {"member": "cell 1, site 114, from a later search, Ga 38 (4 O)", "note": "Its form lies over another that a wider search found at its site.", "r²SCAN": 24.6, "LAK": 24.6, "HSE06": 25.4}, {"member": "cell 1, site 116, Ga 48 (4 O)", "r²SCAN": 16.8, "LAK": 16.9, "HSE06": 17.8}, {"member": "cell 1, site 151, Ga 58 (5 O)", "r²SCAN": 23.6, "LAK": 23.7, "HSE06": 24.5}, {"member": "cell 1, site 81, Ga 60 (4 O)", "note": "Its form leaves a lasting rearrangement of the film.", "r²SCAN": 27.1, "LAK": 27.2, "HSE06": 27.8}, {"member": "cell 2, site 125, Ga 48 (4 O)", "r²SCAN": 34.6, "LAK": 34.5, "HSE06": 35.7}, {"member": "cell 2, site 177, from a later search, Ga 71 (5 O)", "r²SCAN": 25.0, "LAK": 25.1, "HSE06": 26.0}, {"member": "cell 2, site 98, Ga 41 (4 O)", "note": "Its form leaves a lasting rearrangement of the film. Its form lies over another that a wider search found at its site.", "r²SCAN": 10.5, "LAK": 10.6, "HSE06": 11.0}, {"member": "cell 3, site 151, Ga 53 (4 O)", "note": "Its form leaves a lasting rearrangement of the film.", "r²SCAN": 33.7, "LAK": 33.5, "HSE06": 35.0}, {"member": "cell 3, site 161, Ga 56 (5 O)", "note": "Its form leaves a lasting rearrangement of the film. Its form lies over another that a wider search found at its site.", "r²SCAN": 21.1, "LAK": 21.4, "HSE06": 21.8}, {"member": "cell 3, site 167, Ga 48 (4 O)", "r²SCAN": 19.6, "LAK": 19.6, "HSE06": 19.8}, {"member": "cell 3, site 95, Ga 54 (5 O)", "note": "Its form leaves a lasting rearrangement of the film. Its form lies over another that a wider search found at its site.", "r²SCAN": 13.6, "LAK": 13.6, "HSE06": 14.0}, {"member": "cell 3, site 95, from a later search, Ga 55 (4 O)", "r²SCAN": 19.6, "LAK": 19.6, "HSE06": 20.1}, {"member": "cell 4, site 106, Ga 55 (4 O)", "note": "Its form leaves a lasting rearrangement of the film.", "r²SCAN": 26.1, "LAK": 26.1, "HSE06": 27.0}, {"r²SCAN": 20.8, "LAK": 20.7, "HSE06": 21.7}, {"member": "cell 4, site 140, Ga 66 (4 O)", "note": "Its form leaves a lasting rearrangement of the film.", "r²SCAN": 21.3, "LAK": 21.3, "HSE06": 22.1}, {"member": "cell 5, site 128, Ga 66 (4 O)", "r²SCAN": 20.3, "LAK": 20.2, "HSE06": 20.9}, {"member": "cell 5, site 147, Ga 65 (4 O)", "r²SCAN": 44.9, "LAK": 45.1, "HSE06": 47.2}, {"member": "cell 6, site 101, Ga 24 (4 O)", "note": "Its form lies over another that a wider search found at its site.", "r²SCAN": 28.7, "LAK": 28.7, "HSE06": 29.8}, {"member": "cell 6, site 101, from a later search, Ga 24 (4 O)", "note": "Its form leaves a lasting rearrangement of the film.", "r²SCAN": 21.2, "LAK": 21.2, "HSE06": 22.2}, {"member": "cell 6, site 127, Ga 63 (4 O)", "r²SCAN": 21.3, "LAK": 21.4, "HSE06": 22.1}, {"member": "cell 6, site 141, Ga 20 (4 O)", "note": "Its form leaves a lasting rearrangement of the film.", "r²SCAN": 26.8, "LAK": 26.9, "HSE06": 27.7}, {"member": "cell 7, site 123, Ga 64 (4 O)", "note": "Its form leaves a lasting rearrangement of the film.", "r²SCAN": 25.5, "LAK": 25.5, "HSE06": 26.5}, {"member": "cell 7, site 80, Ga 34 (4 O)", "note": "Its form lies over another that a wider search found at its site.", "r²SCAN": 12.2, "LAK": 12.4, "HSE06": 12.8}, {"member": "cell 7, site 85, Ga 56 (4 O)", "note": "Its form leaves a lasting rearrangement of the film.", "r²SCAN": 35.1, "LAK": 35.2, "HSE06": 36.2}, {"member": "cell 7, site 94, Ga 25 (4 O)", "r²SCAN": 23.6, "LAK": 23.6, "HSE06": 24.3}, {"member": "cell 8, site 111, Ga 63 (4 O)", "note": "Its form leaves a lasting rearrangement of the film.", "r²SCAN": 24.5, "LAK": 24.5, "HSE06": 25.5}, {"member": "cell 8, site 131, Ga 48 (4 O)", "note": "Its form leaves a lasting rearrangement of the film. Its form lies over another that a wider search found at its site.", "r²SCAN": 47.3, "LAK": 47.4, "HSE06": 49.0}, {"member": "cell 8, site 131, from a later search, Ga 55 (4 O)", "note": "Its form leaves a lasting rearrangement of the film.", "r²SCAN": 17.7, "LAK": 17.6, "HSE06": 18.5}, {"member": "cell 8, site 93, Ga 16 (4 O)", "note": "Its form leaves a lasting rearrangement of the film.", "r²SCAN": 26.4, "LAK": 26.4, "HSE06": 27.3}, {"member": "cell 8, site 99, Ga 12 (4 O)", "r²SCAN": 32.7, "LAK": 32.7, "HSE06": 33.7}]}, {"quantity": "the size of ¹⁷O's C_Q at the most changed O within 4 Å at charge +2, in MHz", "methods_and_checks": ["Plane-wave PAW DFT in VASP 6.6.1, with the potentials In_d, Ga_d_GW, Zn, O and H, at 450 eV, in a periodic amorphous cell of about 72 metal atoms, made self-consistent at the one k-point (¼, ¼, ¼). Each run begins with a rough one in PBEsol, which in a charged cell gives a BRMIX warning, as it starts from neutral atoms. Every run is a single point at a structure that r²SCAN relaxed in our DFT code, in a cell that a learned potential had quenched. A defect's structure is a minimum from a search about one site. It needn't be the lowest there, nor its charge the stable one. The cell has one defect for about 100 O, and a uniform background cancels any charge. Its O are matched to the perfect film's by the least movement, which also names any vacant site, and a distance from the defect is from the nearest of that site and its H. r²SCAN and LAK are meta-GGAs, and HSE06 is a screened hybrid. A quadrupole coupling, as NMR sees it, is C_Q = eQV_zz/h, where V_zz is the largest principal value in size of the electric field gradient at the nucleus, with the atoms at rest and no spin. η is that tensor's asymmetry, from 0 to 1, and near 1 the sign of C_Q means little. Q is 2.85783 for ²H, −25.58 for ¹⁷O, 772 for ¹¹⁵In, 107 for ⁷¹Ga and 122 for ⁶⁷Zn, in mb (Pyykkö, Mol. Phys. 116, 1328, 2018), the last good to 8%. The cores are frozen, so their polarisation is left out. The atoms described are any H, any hydroxyl's O, the nearest metal to any H on metal and, where electrons are trapped, the nearby metal or pair of metals whose spheres gain most s electrons in r²SCAN. Beside an H, those must also match the metals that hold the electrons in our DFT code. If that leaves no O or no metal, the most changed one is added, which is that within 4 Å whose 1s level the defect moves most, up or down. In, Ga and Zn count as bonded to O within 2.65, 2.35 and 2.5 Å, and to H within 2.45, 2.2 and 2.25, and H to O within 1.3. Against PySCF's r²SCAN with all electrons in 11 small molecules, the gradients at In, Ga and Zn were on average 10 to 12% too small with the usual potentials, and 2 to 4% with semicore ones, which free the next s and p shells. With either they were about 4% too small at O, and 3% too large at H. In four cells of amorphous InGaZnO₄, semicore potentials raised In's by 10%, Ga's by 9% and Zn's by 4%. No value here is corrected for that. In five defects' cells with the usual potentials, a cutoff of 600 eV or four k-points moved an element's in r²SCAN by under 1% on average. No larger cell was tried, and no second code has repeated a film. Against seven measured couplings of Zn, Ga and O in crystalline oxides and hydroxides, r²SCAN's median miss was 20%, which misses our bar of 15%, LAK's 20% and HSE06's 18%. r²SCAN's were 20 to 26% too small at three Ga, 43% at the one Zn, and up to 17% too large at three O. With semicore potentials, which we tried afterwards, its median miss was 18%. We found none at In or H, or in a film."], "members": [{"member": "cell 1, site 114, O 120 (Ga3)", "note": "Its form lies over another that a wider search found at its site.", "r²SCAN": 5.96, "LAK": 5.6, "HSE06": 6.14}, {"member": "cell 1, site 114, from a later search, O 147 (Ga3)", "note": "Its form lies over another that a wider search found at its site.", "r²SCAN": 4.65, "LAK": 4.39, "HSE06": 4.73}, {"member": "cell 1, site 116, O 95 (Ga2)", "r²SCAN": 4.77, "LAK": 4.41, "HSE06": 4.96}, {"r²SCAN": 2.9, "LAK": 2.82, "HSE06": 2.96}, {"member": "cell 1, site 81, O 177 (In2Ga2)", "note": "Its form leaves a lasting rearrangement of the film.", "r²SCAN": 2.97, "LAK": 2.83, "HSE06": 3.11}, {"member": "cell 2, site 125, O 117 (Ga3)", "r²SCAN": 6.23, "LAK": 5.85, "HSE06": 6.43}, {"member": "cell 2, site 177, O 136 (Ga2)", "note": "Its form leaves a lasting rearrangement of the film. Its form lies over another that a wider search found at its site. Its form relaxes to another structure in HSE06.", "r²SCAN": 7.01, "LAK": 6.6, "HSE06": 7.27}, {"member": "cell 2, site 177, from a later search, O 154 (Ga4)", "r²SCAN": 2.36, "LAK": 2.24, "HSE06": 2.5}, {"member": "cell 2, site 84, O 177 (Ga3)", "note": "Its form leaves a lasting rearrangement of the film.", "r²SCAN": 5.79, "LAK": 5.42, "HSE06": 6.0}, {"member": "cell 2, site 98, O 79 (InGa2)", "note": "Its form leaves a lasting rearrangement of the film. Its form lies over another that a wider search found at its site.", "r²SCAN": 6.2, "LAK": 5.82, "HSE06": 6.41}, {"member": "cell 3, site 151, O 165 (In2Ga2)", "note": "Its form leaves a lasting rearrangement of the film.", "r²SCAN": 3.95, "LAK": 3.84, "HSE06": 3.96}, {"member": "cell 3, site 161, O 81 (Ga2)", "note": "Its form leaves a lasting rearrangement of the film. Its form lies over another that a wider search found at its site.", "r²SCAN": 4.28, "LAK": 3.92, "HSE06": 4.49}, {"member": "cell 3, site 161, from a later search, O 157 (Ga3)", "note": "Its form leaves a lasting rearrangement of the film.", "r²SCAN": 5.04, "LAK": 4.8, "HSE06": 5.19}, {"member": "cell 3, site 167, O 158 (InGa3)", "r²SCAN": 4.09, "LAK": 3.95, "HSE06": 4.16}, {"member": "cell 3, site 95, O 172 (Ga3)", "note": "Its form leaves a lasting rearrangement of the film. Its form lies over another that a wider search found at its site.", "r²SCAN": 5.87, "LAK": 5.46, "HSE06": 6.09}, {"member": "cell 3, site 95, from a later search, O 127 (Ga3)", "r²SCAN": 6.31, "LAK": 5.88, "HSE06": 6.53}, {"member": "cell 4, site 106, O 86 (InGa)", "note": "Its form leaves a lasting rearrangement of the film.", "r²SCAN": 6.26, "LAK": 5.84, "HSE06": 6.54}, {"r²SCAN": 4.71, "LAK": 4.35, "HSE06": 4.92}, {"member": "cell 4, site 140, O 117 (Ga3)", "note": "Its form leaves a lasting rearrangement of the film.", "r²SCAN": 6.81, "LAK": 6.38, "HSE06": 7.0}, {"member": "cell 4, site 73, O 118 (Ga3)", "note": "Its form leaves a lasting rearrangement of the film. Its form relaxes to another structure in HSE06.", "r²SCAN": 4.82, "LAK": 4.51, "HSE06": 4.98}, {"member": "cell 5, site 119, O 137 (In2Ga2)", "r²SCAN": 3.65, "LAK": 3.55, "HSE06": 3.72}, {"member": "cell 5, site 128, O 120 (InGa2)", "r²SCAN": 6.61, "LAK": 6.22, "HSE06": 6.82}, {"member": "cell 5, site 147, O 153 (Ga3)", "r²SCAN": 5.69, "LAK": 5.29, "HSE06": 5.93}, {"member": "cell 6, site 101, O 142 (Ga3)", "note": "Its form lies over another that a wider search found at its site.", "r²SCAN": 5.85, "LAK": 5.47, "HSE06": 6.04}, {"member": "cell 6, site 101, from a later search, O 142 (Ga3)", "note": "Its form leaves a lasting rearrangement of the film.", "r²SCAN": 4.12, "LAK": 3.91, "HSE06": 4.26}, {"note": "Its form leaves a lasting rearrangement of the film.", "r²SCAN": 4.59, "LAK": 4.27, "HSE06": 4.8}, {"member": "cell 6, site 127, O 143 (InGa2)", "r²SCAN": 7.09, "LAK": 6.75, "HSE06": 7.26}, {"note": "Its form leaves a lasting rearrangement of the film.", "r²SCAN": 7.07, "LAK": 6.72, "HSE06": 7.23}, {"note": "Its form leaves a lasting rearrangement of the film.", "r²SCAN": 5.65, "LAK": 5.36, "HSE06": 5.8}, {"member": "cell 7, site 80, O 112 (InGa2)", "note": "Its form lies over another that a wider search found at its site.", "r²SCAN": 5.94, "LAK": 5.61, "HSE06": 6.17}, {"member": "cell 7, site 85, O 162 (InGa2)", "note": "Its form leaves a lasting rearrangement of the film.", "r²SCAN": 5.32, "LAK": 4.98, "HSE06": 5.55}, {"member": "cell 7, site 94, O 125 (Ga3)", "r²SCAN": 5.39, "LAK": 5.14, "HSE06": 5.53}, {"member": "cell 8, site 111, O 159 (Ga3)", "note": "Its form leaves a lasting rearrangement of the film.", "r²SCAN": 4.85, "LAK": 4.7, "HSE06": 4.9}, {"member": "cell 8, site 131, O 145 (Ga3)", "note": "Its form leaves a lasting rearrangement of the film. Its form lies over another that a wider search found at its site.", "r²SCAN": 7.53, "LAK": 7.16, "HSE06": 7.73}, {"member": "cell 8, site 131, from a later search, O 145 (Ga2)", "note": "Its form leaves a lasting rearrangement of the film.", "r²SCAN": 4.94, "LAK": 4.61, "HSE06": 5.13}, {"member": "cell 8, site 93, O 80 (Ga4)", "note": "Its form leaves a lasting rearrangement of the film.", "r²SCAN": 3.62, "LAK": 3.47, "HSE06": 3.72}, {"member": "cell 8, site 99, O 91 (Ga3)", "r²SCAN": 6.06, "LAK": 5.77, "HSE06": 6.19}]}, {"quantity": "the size of ¹⁷O's C_Q at the most changed O within 4 Å at charge 0, in MHz", "methods_and_checks": ["Plane-wave PAW DFT in VASP 6.6.1, with the potentials In_d, Ga_d_GW, Zn, O and H, at 450 eV, in a periodic amorphous cell of about 72 metal atoms, made self-consistent at the one k-point (¼, ¼, ¼). Each run begins with a rough one in PBEsol, which in a charged cell gives a BRMIX warning, as it starts from neutral atoms. Every run is a single point at a structure that r²SCAN relaxed in our DFT code, in a cell that a learned potential had quenched. A defect's structure is a minimum from a search about one site. It needn't be the lowest there, nor its charge the stable one. The cell has one defect for about 100 O, and a uniform background cancels any charge. Its O are matched to the perfect film's by the least movement, which also names any vacant site, and a distance from the defect is from the nearest of that site and its H. r²SCAN and LAK are meta-GGAs, and HSE06 is a screened hybrid. A quadrupole coupling, as NMR sees it, is C_Q = eQV_zz/h, where V_zz is the largest principal value in size of the electric field gradient at the nucleus, with the atoms at rest and no spin. η is that tensor's asymmetry, from 0 to 1, and near 1 the sign of C_Q means little. Q is 2.85783 for ²H, −25.58 for ¹⁷O, 772 for ¹¹⁵In, 107 for ⁷¹Ga and 122 for ⁶⁷Zn, in mb (Pyykkö, Mol. Phys. 116, 1328, 2018), the last good to 8%. The cores are frozen, so their polarisation is left out. The atoms described are any H, any hydroxyl's O, the nearest metal to any H on metal and, where electrons are trapped, the nearby metal or pair of metals whose spheres gain most s electrons in r²SCAN. Beside an H, those must also match the metals that hold the electrons in our DFT code. If that leaves no O or no metal, the most changed one is added, which is that within 4 Å whose 1s level the defect moves most, up or down. In, Ga and Zn count as bonded to O within 2.65, 2.35 and 2.5 Å, and to H within 2.45, 2.2 and 2.25, and H to O within 1.3. Against PySCF's r²SCAN with all electrons in 11 small molecules, the gradients at In, Ga and Zn were on average 10 to 12% too small with the usual potentials, and 2 to 4% with semicore ones, which free the next s and p shells. With either they were about 4% too small at O, and 3% too large at H. In four cells of amorphous InGaZnO₄, semicore potentials raised In's by 10%, Ga's by 9% and Zn's by 4%. No value here is corrected for that. In five defects' cells with the usual potentials, a cutoff of 600 eV or four k-points moved an element's in r²SCAN by under 1% on average. No larger cell was tried, and no second code has repeated a film. Against seven measured couplings of Zn, Ga and O in crystalline oxides and hydroxides, r²SCAN's median miss was 20%, which misses our bar of 15%, LAK's 20% and HSE06's 18%. r²SCAN's were 20 to 26% too small at three Ga, 43% at the one Zn, and up to 17% too large at three O. With semicore potentials, which we tried afterwards, its median miss was 18%. We found none at In or H, or in a film."], "members": [{"member": "cell 1, site 114, O 172 (Ga3)", "note": "Its form leaves a lasting rearrangement of the film.", "r²SCAN": 6.51, "LAK": 6.03, "HSE06": 6.73}, {"member": "cell 1, site 116, O 163 (InGa2)", "r²SCAN": 5.44, "LAK": 5.16, "HSE06": 5.58}, {"member": "cell 1, site 151, O 168 (InGa2)", "r²SCAN": 5.66, "LAK": 5.3, "HSE06": 5.9}, {"member": "cell 1, site 81, O 101 (Ga3)", "r²SCAN": 4.41, "LAK": 4.25, "HSE06": 4.52}, {"member": "cell 2, site 125, O 117 (Ga3)", "r²SCAN": 5.08, "LAK": 4.82, "HSE06": 5.23}, {"member": "cell 2, site 177, O 130 (In2Ga)", "r²SCAN": 3.07, "LAK": 2.88, "HSE06": 3.28}, {"member": "cell 2, site 84, O 105 (InGa2)", "r²SCAN": 4.75, "LAK": 4.58}, {"member": "cell 2, site 98, O 104 (Ga3)", "r²SCAN": 5.09, "HSE06": 5.28}, {"r²SCAN": 5.07, "LAK": 4.63, "HSE06": 5.31}, {"member": "cell 3, site 161, O 132 (InGa2)", "r²SCAN": 5.7, "LAK": 5.46, "HSE06": 5.81}, {"member": "cell 3, site 167, O 96 (Ga3)", "r²SCAN": 5.48, "LAK": 5.22, "HSE06": 5.62}, {"member": "cell 3, site 95, O 172 (Ga3)", "r²SCAN": 5.96, "LAK": 5.57, "HSE06": 6.2}, {"member": "cell 4, site 106, O 82 (Ga3)", "r²SCAN": 5.75, "LAK": 5.39, "HSE06": 5.96}, {"member": "cell 4, site 140, O 74 (InGa2)", "note": "Its form leaves a lasting rearrangement of the film.", "r²SCAN": 4.61, "LAK": 4.12, "HSE06": 4.89}, {"member": "cell 4, site 73, O 148 (Ga3)", "r²SCAN": 4.63, "LAK": 4.26, "HSE06": 4.82}, {"member": "cell 5, site 119, O 137 (In2Ga)", "r²SCAN": 3.67, "LAK": 3.51, "HSE06": 3.87}, {"member": "cell 5, site 128, O 140 (InGa2)", "r²SCAN": 2.9, "LAK": 2.74, "HSE06": 2.99}, {"member": "cell 5, site 147, O 72 (Ga3)", "r²SCAN": 5.33, "LAK": 4.98, "HSE06": 5.52}, {"r²SCAN": 6.28, "LAK": 5.92, "HSE06": 6.47}, {"member": "cell 6, site 101, O 142 (Ga2)", "r²SCAN": 3.98, "LAK": 3.83, "HSE06": 4.08}, {"r²SCAN": 5.87, "LAK": 5.61, "HSE06": 6.01}, {"member": "cell 6, site 127, O 165 (Ga2)", "r²SCAN": 5.28, "LAK": 4.92, "HSE06": 5.48}, {"note": "Its form leaves a lasting rearrangement of the film.", "r²SCAN": 5.23, "LAK": 4.93, "HSE06": 5.39}, {"member": "cell 7, site 123, O 119 (Ga2)", "r²SCAN": 5.48, "LAK": 5.2, "HSE06": 5.65}, {"member": "cell 7, site 80, O 124 (InGa2)", "note": "Its form leaves a lasting rearrangement of the film.", "r²SCAN": 5.46, "LAK": 5.16, "HSE06": 5.62}, {"member": "cell 7, site 85, O 127 (InGa2)", "r²SCAN": 4.95, "LAK": 4.76, "HSE06": 5.09}, {"member": "cell 7, site 94, O 156 (Ga3)", "r²SCAN": 5.82, "LAK": 5.38, "HSE06": 6.05}, {"member": "cell 8, site 111, O 155 (Ga3)", "note": "Its form leaves a lasting rearrangement of the film.", "r²SCAN": 4.04, "LAK": 3.81, "HSE06": 4.03}, {"member": "cell 8, site 131, O 145 (Ga2)", "note": "Its form leaves a lasting rearrangement of the film.", "r²SCAN": 5.75, "LAK": 5.31, "HSE06": 6.06}, {"member": "cell 8, site 93, O 85 (InGa2)", "r²SCAN": 5.88, "LAK": 5.43, "HSE06": 6.13}, {"member": "cell 8, site 99, O 74 (Ga3)", "r²SCAN": 5.59, "LAK": 5.36, "HSE06": 5.75}]}, {"quantity": "the size of ¹¹⁵In's C_Q at a metal with a share of the trapped electrons at charge 0, in MHz", "methods_and_checks": ["Plane-wave PAW DFT in VASP 6.6.1, with the potentials In_d, Ga_d_GW, Zn, O and H, at 450 eV, in a periodic amorphous cell of about 72 metal atoms, made self-consistent at the one k-point (¼, ¼, ¼). Each run begins with a rough one in PBEsol, which in a charged cell gives a BRMIX warning, as it starts from neutral atoms. Every run is a single point at a structure that r²SCAN relaxed in our DFT code, in a cell that a learned potential had quenched. A defect's structure is a minimum from a search about one site. It needn't be the lowest there, nor its charge the stable one. The cell has one defect for about 100 O, and a uniform background cancels any charge. Its O are matched to the perfect film's by the least movement, which also names any vacant site, and a distance from the defect is from the nearest of that site and its H. r²SCAN and LAK are meta-GGAs, and HSE06 is a screened hybrid. A quadrupole coupling, as NMR sees it, is C_Q = eQV_zz/h, where V_zz is the largest principal value in size of the electric field gradient at the nucleus, with the atoms at rest and no spin. η is that tensor's asymmetry, from 0 to 1, and near 1 the sign of C_Q means little. Q is 2.85783 for ²H, −25.58 for ¹⁷O, 772 for ¹¹⁵In, 107 for ⁷¹Ga and 122 for ⁶⁷Zn, in mb (Pyykkö, Mol. Phys. 116, 1328, 2018), the last good to 8%. The cores are frozen, so their polarisation is left out. The atoms described are any H, any hydroxyl's O, the nearest metal to any H on metal and, where electrons are trapped, the nearby metal or pair of metals whose spheres gain most s electrons in r²SCAN. Beside an H, those must also match the metals that hold the electrons in our DFT code. If that leaves no O or no metal, the most changed one is added, which is that within 4 Å whose 1s level the defect moves most, up or down. In, Ga and Zn count as bonded to O within 2.65, 2.35 and 2.5 Å, and to H within 2.45, 2.2 and 2.25, and H to O within 1.3. Against PySCF's r²SCAN with all electrons in 11 small molecules, the gradients at In, Ga and Zn were on average 10 to 12% too small with the usual potentials, and 2 to 4% with semicore ones, which free the next s and p shells. With either they were about 4% too small at O, and 3% too large at H. In four cells of amorphous InGaZnO₄, semicore potentials raised In's by 10%, Ga's by 9% and Zn's by 4%. No value here is corrected for that. In five defects' cells with the usual potentials, a cutoff of 600 eV or four k-points moved an element's in r²SCAN by under 1% on average. No larger cell was tried, and no second code has repeated a film. Against seven measured couplings of Zn, Ga and O in crystalline oxides and hydroxides, r²SCAN's median miss was 20%, which misses our bar of 15%, LAK's 20% and HSE06's 18%. r²SCAN's were 20 to 26% too small at three Ga, 43% at the one Zn, and up to 17% too large at three O. With semicore potentials, which we tried afterwards, its median miss was 18%. We found none at In or H, or in a film."], "members": [{"member": "cell 1, site 81, In 6 (5 O)", "r²SCAN": 251.0, "LAK": 256.0, "HSE06": 266.0}, {"member": "cell 2, site 177, In 4 (4 O)", "r²SCAN": 185.0, "LAK": 199.0, "HSE06": 201.0}, {"member": "cell 2, site 84, In 1 (5 O)", "r²SCAN": 225.0, "LAK": 228.0, "HSE06": 239.0}, {"member": "cell 2, site 84, In 6 (4 O)", "r²SCAN": 259.0, "LAK": 260.0, "HSE06": 275.0}, {"member": "cell 5, site 128, In 2 (4 O)", "r²SCAN": 374.0, "LAK": 378.0, "HSE06": 395.0}, {"r²SCAN": 313.0, "LAK": 316.0, "HSE06": 329.0}, {"member": "cell 6, site 127, In 7 (5 O)", "r²SCAN": 395.0, "LAK": 404.0, "HSE06": 419.0}, {"member": "cell 6, site 141, In 2 (4 O)", "note": "Its form leaves a lasting rearrangement of the film.", "r²SCAN": 376.0, "LAK": 376.0, "HSE06": 396.0}, {"member": "cell 7, site 123, In 0 (4 O)", "r²SCAN": 250.0, "LAK": 262.0, "HSE06": 268.0}, {"member": "cell 7, site 85, In 2 (4 O)", "r²SCAN": 306.0, "LAK": 312.0, "HSE06": 326.0}, {"member": "cell 8, site 99, In 5 (4 O)", "r²SCAN": 302.0, "LAK": 312.0, "HSE06": 322.0}], "agreement": {"margin": 2.0, "all methods": {"on_each_member's_sign": {"agree": 11, "disagree": 0}, "on_each_pair's_order": {"agree": 51, "disagree": 0, "too_close_to_tell": 4}}, "LAK against r²SCAN": {"on_each_member's_sign": {"agree": 11, "disagree": 0}, "on_each_pair's_order": {"agree": 51, "disagree": 0, "too_close_to_tell": 4}, "mean_difference": 6.09, "mean_absolute_difference_as_percent_of_the_mean_size": 2.1, "mean_absolute_difference_in_changes_between_members_as_percent_of_their_mean_size": 6.8}, "HSE06 against r²SCAN": {"on_each_member's_sign": {"agree": 11, "disagree": 0}, "on_each_pair's_order": {"agree": 53, "disagree": 0, "too_close_to_tell": 2}, "mean_difference": 18.2, "mean_absolute_difference_as_percent_of_the_mean_size": 6.2, "mean_absolute_difference_in_changes_between_members_as_percent_of_their_mean_size": 4.5}}}, {"quantity": "the size of ¹¹⁵In's C_Q at the most changed metal within 4 Å at charge +2, in MHz", "methods_and_checks": ["Plane-wave PAW DFT in VASP 6.6.1, with the potentials In_d, Ga_d_GW, Zn, O and H, at 450 eV, in a periodic amorphous cell of about 72 metal atoms, made self-consistent at the one k-point (¼, ¼, ¼). Each run begins with a rough one in PBEsol, which in a charged cell gives a BRMIX warning, as it starts from neutral atoms. Every run is a single point at a structure that r²SCAN relaxed in our DFT code, in a cell that a learned potential had quenched. A defect's structure is a minimum from a search about one site. It needn't be the lowest there, nor its charge the stable one. The cell has one defect for about 100 O, and a uniform background cancels any charge. Its O are matched to the perfect film's by the least movement, which also names any vacant site, and a distance from the defect is from the nearest of that site and its H. r²SCAN and LAK are meta-GGAs, and HSE06 is a screened hybrid. A quadrupole coupling, as NMR sees it, is C_Q = eQV_zz/h, where V_zz is the largest principal value in size of the electric field gradient at the nucleus, with the atoms at rest and no spin. η is that tensor's asymmetry, from 0 to 1, and near 1 the sign of C_Q means little. Q is 2.85783 for ²H, −25.58 for ¹⁷O, 772 for ¹¹⁵In, 107 for ⁷¹Ga and 122 for ⁶⁷Zn, in mb (Pyykkö, Mol. Phys. 116, 1328, 2018), the last good to 8%. The cores are frozen, so their polarisation is left out. The atoms described are any H, any hydroxyl's O, the nearest metal to any H on metal and, where electrons are trapped, the nearby metal or pair of metals whose spheres gain most s electrons in r²SCAN. Beside an H, those must also match the metals that hold the electrons in our DFT code. If that leaves no O or no metal, the most changed one is added, which is that within 4 Å whose 1s level the defect moves most, up or down. In, Ga and Zn count as bonded to O within 2.65, 2.35 and 2.5 Å, and to H within 2.45, 2.2 and 2.25, and H to O within 1.3. Against PySCF's r²SCAN with all electrons in 11 small molecules, the gradients at In, Ga and Zn were on average 10 to 12% too small with the usual potentials, and 2 to 4% with semicore ones, which free the next s and p shells. With either they were about 4% too small at O, and 3% too large at H. In four cells of amorphous InGaZnO₄, semicore potentials raised In's by 10%, Ga's by 9% and Zn's by 4%. No value here is corrected for that. In five defects' cells with the usual potentials, a cutoff of 600 eV or four k-points moved an element's in r²SCAN by under 1% on average. No larger cell was tried, and no second code has repeated a film. Against seven measured couplings of Zn, Ga and O in crystalline oxides and hydroxides, r²SCAN's median miss was 20%, which misses our bar of 15%, LAK's 20% and HSE06's 18%. r²SCAN's were 20 to 26% too small at three Ga, 43% at the one Zn, and up to 17% too large at three O. With semicore potentials, which we tried afterwards, its median miss was 18%. We found none at In or H, or in a film."], "members": [{"member": "cell 2, site 177, In 4 (5 O)", "note": "Its form leaves a lasting rearrangement of the film. Its form lies over another that a wider search found at its site. Its form relaxes to another structure in HSE06.", "r²SCAN": 361.0, "LAK": 355.0, "HSE06": 378.0}, {"member": "cell 2, site 84, In 1 (5 O)", "note": "Its form leaves a lasting rearrangement of the film.", "r²SCAN": 372.0, "LAK": 366.0, "HSE06": 388.0}, {"member": "cell 3, site 161, from a later search, In 10 (5 O)", "note": "Its form leaves a lasting rearrangement of the film.", "r²SCAN": 213.0, "LAK": 211.0, "HSE06": 223.0}, {"member": "cell 4, site 73, In 10 (6 O)", "note": "Its form leaves a lasting rearrangement of the film. Its form relaxes to another structure in HSE06.", "r²SCAN": 166.0, "LAK": 164.0, "HSE06": 174.0}, {"member": "cell 5, site 119, In 6 (5 O)", "r²SCAN": 191.0, "LAK": 187.0, "HSE06": 203.0}, {"note": "Its form leaves a lasting rearrangement of the film.", "r²SCAN": 243.0, "LAK": 239.0, "HSE06": 256.0}], "agreement": {"margin": 2.0, "all methods": {"on_each_member's_sign": {"agree": 6, "disagree": 0}, "on_each_pair's_order": {"agree": 15, "disagree": 0}}, "LAK against r²SCAN": {"on_each_member's_sign": {"agree": 6, "disagree": 0}, "on_each_pair's_order": {"agree": 15, "disagree": 0}, "mean_difference": -4.0, "mean_absolute_difference_as_percent_of_the_mean_size": 1.6, "mean_absolute_difference_in_changes_between_members_as_percent_of_their_mean_size": 2.0}, "HSE06 against r²SCAN": {"on_each_member's_sign": {"agree": 6, "disagree": 0}, "on_each_pair's_order": {"agree": 15, "disagree": 0}, "mean_difference": 12.7, "mean_absolute_difference_as_percent_of_the_mean_size": 4.9, "mean_absolute_difference_in_changes_between_members_as_percent_of_their_mean_size": 4.1}}}]}